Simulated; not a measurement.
{"series": "Reduction of Cr(VI) with n × chloride, at a net charge of 0, to Cr(III), with a proton for each electron", "what_changes": "the number of ligands, n", "about": "These values are gathered from the members' own records, and the series may have further members that aren't given here. A pair of members is compared in the methods that have both. The methods disagree on it if two put it in opposite orders, each by more than any stated margin, and it's otherwise too close to tell if one is within that margin. Signs are counted likewise. A percentage is null where the mean size is within the margin. Agreement between methods doesn't show that they're right.", "quantities": [{"quantity": "standard potential against the hydrogen electrode, in V, with no outer waters", "methods_and_checks": ["Single points in def2-TZVPD and SMD water, with any CCSD(T) in a local approximation (DLPNO) and near its basis limit, on B3LYP-D4's structures and vibrations of the lowest forms that a learned potential proposed, at 25 °C. Each species' form was chosen by ωB97M-V, allowing for outer waters, and so needn't be its lowest without them, or in another method. Against 76 potentials that were measured, or follow from measured constants, ωB97M-V's values with no outer waters were 0.47 V off on average (83% of their mean size), with a mean error of +0.43. The other methods' average misses were: PBE0-D3(BJ) 0.36, r²SCAN-D4 0.27, LC-ωPBE-D3(BJ) 0.44, CCSD(T) 0.29 (on 12). Between like-charged cases that differ only in the ion or the ligand, the 104 changes were off by 29% of their measured mean size, and 99% of the 83 of 0.2 V or more had the right sign. Within one oxidation state, the 46 changes were off by 18% of their measured mean size, and 100% of the 35 of 0.2 V or more had the right sign. The check of ωB97M-V, whose marks were 0.3 V, 50% and 85%, was missed."], "members": [{"member": "n = 1", "note": "[CrO₂Cl(OH)] + 2 H₂O + 3 H⁺ + 3 e⁻ ⇌ [CrCl(OH)₂(H₂O)₃].", "ωB97M-V": 1.52, "PBE0-D3(BJ)": 1.34, "r²SCAN-D4": 0.84, "LC-ωPBE-D3(BJ)": 1.43}, {"member": "n = 2", "note": "[CrO₂Cl₂(H₂O)₂] + 3 H⁺ + 3 e⁻ ⇌ [CrCl₂(OH)(H₂O)₃].", "ωB97M-V": 1.79, "PBE0-D3(BJ)": 1.66, "r²SCAN-D4": 1.12, "LC-ωPBE-D3(BJ)": 1.72}], "agreement": {"margin": 0.05, "all methods": {"on_each_member's_sign": {"agree": 2, "disagree": 0}, "on_each_pair's_order": {"agree": 1, "disagree": 0}}, "PBE0-D3(BJ) against ωB97M-V": {"on_each_member's_sign": {"agree": 2, "disagree": 0}, "on_each_pair's_order": {"agree": 1, "disagree": 0}, "mean_difference": -0.155, "mean_absolute_difference_as_percent_of_the_mean_size": 9.4, "mean_absolute_difference_in_changes_between_members_as_percent_of_their_mean_size": 18.5}, "r²SCAN-D4 against ωB97M-V": {"on_each_member's_sign": {"agree": 2, "disagree": 0}, "on_each_pair's_order": {"agree": 1, "disagree": 0}, "mean_difference": -0.675, "mean_absolute_difference_as_percent_of_the_mean_size": 40.8, "mean_absolute_difference_in_changes_between_members_as_percent_of_their_mean_size": 3.7}, "LC-ωPBE-D3(BJ) against ωB97M-V": {"on_each_member's_sign": {"agree": 2, "disagree": 0}, "on_each_pair's_order": {"agree": 1, "disagree": 0}, "mean_difference": -0.08, "mean_absolute_difference_as_percent_of_the_mean_size": 4.8, "mean_absolute_difference_in_changes_between_members_as_percent_of_their_mean_size": 7.4}}}]}